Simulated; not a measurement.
{"formula": "Ag3NbS4", "space_group": "P-43m", "property": "point defect", "of": {"defect": "F on S's site"}, "method": {"name": "HSE06 supercell at one k-point, with the atoms held where r²SCAN+rVV10 left them after a search in PBEsol, and corrected for its size", "program": "VASP 6.6.1, with our DFT code for the band gap and the permittivities, and pydefect 0.10.1 for the correction"}, "notes": ["Charges from +1 to −1 were calculated, in a supercell of 48 atoms whose images lie 10.4 Å apart. There, at one mean-value k-point, away from Γ, VASP relaxed twelve defect structures with PBEsol, and then, with r²SCAN+rVV10, the best at each charge that the defect held. A relaxation stops, often at its first step in the second functional, once it is predicted to gain under 4 meV more in the first or 8 meV in the second, and that gain is counted. One that runs out of steps may have up to 50 meV left. The size correction (after Kumagai and Oba) uses a static permittivity of 5.2.", "Only the nearest neighbours are listed, so longer bonds may be left out.", "The remaining notes are on the crystal's structure and ground state.", "r²SCAN+rVV10 puts Cu's and Ag's filled d levels too high, so such a compound's gap is typically 0.6 to 1.1 eV too narrow, and can close."], "caution": "Some of these results are doubtful; see the notes after them.", "structure": {"cell": {"a": 5.988}, "sites": [["Ag", "3c", 0, 0.5, 0.5], ["Nb", "1b", 0.5, 0.5, 0.5], ["S", "4e", 0.2741, 0.2741, 0.2741]], "relaxed_in": "r²SCAN+rVV10", "starting_structure": "a calculated one, made by putting other elements into a structure from the Materials Project or the Crystallography Open Database and relaxing it with the learned potential PET-OMat"}, "values": {"host_band_gap_eV": 2.56, "stable_charges": [1, 0, -1], "transition_levels": [{"charges": "+1/0", "above_valence_band_eV": 1.39, "below_conduction_band_eV": 1.16}, {"charges": "0/-1", "above_valence_band_eV": 2.15, "below_conduction_band_eV": 0.41}]}, "ground_state": {"method": "r²SCAN+rVV10", "program": "our DFT code", "energy_above_hull_meV_per_atom": 41, "magnetic_order": "none"}, "notes_on_the_results": {"notes": ["VASP then ran HSE06 on three of the defect's structures and on the perfect cell, with the atoms held. Those are the states that were stable in r²SCAN or might become so, and the hybrid hasn't tested any other charge. The valence-band top is the perfect cell's highest level, moved by r²SCAN's step from its k-point to the true top, and the gap of 2.6 eV is HSE06's by our DFT code.", "As the Fermi level rises through the gap, the defect's charge goes from +1 to 0, then −1. (+1/0) lies 1.39 eV above the valence-band top and 1.16 eV below the conduction-band bottom. (0/−1) lies 2.15 eV above the valence-band top and 0.41 eV below the conduction-band bottom.", "Counting from the valence-band top, the study from r²SCAN+rVV10's energies, in the same gap, has (+1/0) at 1.41 eV; (0/−1) at 1.84 eV.", "At a charge of +1, it has 1 Nb at 1.92 Å, where S had 1 Nb at 2.34 Å and 3 Ag at 2.52 Å (of which 3 Ag are now 2.99 Å away), and lies 0.5 Å off the site. At a charge of 0, with one unpaired electron and 86% of the atoms' spin on one Nb, it has 1 Nb at 1.98 Å, where S had 1 Nb at 2.34 Å and 3 Ag at 2.52 Å (of which 3 Ag are now 2.80 to 3.25 Å away), and lies 0.8 Å off the site. At a charge of −1, it has 1 Nb at 2.02 Å and 1 Ag at 2.47 Å, where S had 1 Nb at 2.34 Å and 3 Ag at 2.52 Å (of which 2 Ag are now 2.94 to 3.11 Å away), and lies 1.2 Å off the site, and 2 Ag atoms have moved 1.0 Å off their sites.", "HSE06 often makes so wide a gap too narrow, by a few tenths of an eV or, in the widest, by over 2 eV, so levels may lie further from one edge or both than is given, and one just inside the true gap may be missed."], "on_the_method": {"known_error": "Twenty donors' levels were 0.13 eV from measured ones on average, but the eight deeper than 0.1 eV were 0.3 off and the worst 1.2."}}, "run_times": {"this_property": ["Our DFT code, r²SCAN single point, 2 runs (8 atoms): 8 s (54 k-points) and 12 s (256 k-points) on 4 vCPUs (AMD EPYC).", "Our DFT code, r²SCAN single point with band energies, 2 runs (8 atoms, 54 k-points): 11 s (bands at 19 k-points) and 13 s (bands at 13 k-points) on 4 vCPUs (AMD EPYC).", "Our DFT code, HSE06 single point with band energies (8 atoms, 54 k-points, bands at 2 k-points): 43 s on 16 vCPUs (AMD EPYC).", "Our DFT code, r²SCAN single point with band energies (8 atoms, 5×5×5 k-mesh, bands at 4 k-points): 6 s on 4 vCPUs (Intel Xeon).", "Our DFT code, r²SCAN DFPT Γ-point phonons, permittivity and Born charges with their ground state (8 atoms, 5×5×5 k-mesh, further k-points of its own for the field's response): 26 s on 16 vCPUs (AMD EPYC).", "pydefect, finite-size charge corrections, 13 runs: 2 to 4 s each on 4 vCPUs (AMD EPYC), summing to 36 s.", "Its runs, timed or not, include those on the perfect crystal, and the semilocal search for the defect's structures."]}}